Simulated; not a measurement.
{"formula": "Ca4IrZn3", "space_group": "Pmm2", "property": "optical response and colour of a metal", "method": {"name": "r²SCAN", "program": "dft", "known_error": "In our tests on 21 metals, its reflectance near 633 nm missed the measured one by 4 percentage points in the median, but by 19 to 28 in copper, TiN and AuAl₂, and in an earlier test by 38 in VN."}, "notes": ["The spectrum is that of independent particles, without local fields or spin–orbit coupling. The free electrons' damping isn't calculated, but taken as 0.1 eV. The transitions between bands are smeared by 0.1 eV, and their lifetimes, which would smooth peaks and dips, are left out.", "A reflectance is a flat surface's at normal incidence, and the colour is that of its mirror reflection in daylight. They and ε are means over polarisations. The film is free-standing and has that mean ε, and the sunlight is AM1.5G. The sphere is far smaller than the wavelength, and a value for a range is a mean over photon energy.", "The lowest plasmon is taken as the first energy at which ε₁ rises through zero with an ε₂ under 2, or under 5 if that zero is sharp. The strongest peak of energy loss can lie far higher. Over 8 eV ε₁ often grazes zero, so the plasmon can be many eV wide, and another zero could have counted. Its energy hasn't been tested against measurement."], "structure": {"cell": {"a": 4.23, "b": 4.296, "c": 11.007}, "sites": [["Ca", "1a", 0, 0, 0], ["Ca", "1b", 0, 0.5, 0.3106], ["Ca", "1c", 0.5, 0, 0.5385], ["Ca", "1d", 0.5, 0.5, 0.8027], ["Ir", "1a", 0, 0, 0.723], ["Zn", "1b", 0, 0.5, 0.6078], ["Zn", "1c", 0.5, 0, 0.2246], ["Zn", "1d", 0.5, 0.5, 0.1015]], "relaxed_in": "r²SCAN", "starting_structure": "a calculated one from the Alexandria database"}, "values": {"unscreened_plasma_energy_of_free_electrons_eV": 3.53, "least_unscreened_plasma_energy_over_polarisations_eV": 2.36, "polarisation_of_plasmon_and_onset": "along b", "lowest_plasmon_eV": 10.49, "interband_onset_eV": null, "reflectance_percent": {"450 nm": 53, "550 nm": 57, "633 nm": 59, "650 nm": 59}, "permittivity_at_633_nm": {"ε1": -6.1, "ε2": 12}, "interband_ε2": {"0.5 eV": 77, "0.75 eV": 38, "1 eV": 29, "1.25 eV": 22, "1.5 eV": 15, "2 eV": 11, "3 eV": 6.1, "5 eV": 3.4}, "plasmonic_quality_−ε1/ε2_at_633_nm": 0.52, "colour_CIELAB": {"L*": 81, "a*": 0, "b*": 4, "C*": 4}, "sunlight_absorbed_by_an_opaque_piece_percent": 36, "daylight_through_a_10_nm_film_percent": 38, "width_of_hyperbolic_range_eV": 0.0, "absorption_of_a_small_sphere_in_water_um2_per_um3": {"400 to 700 nm": 30, "700 to 1350 nm": 6.6}, "mean_interband_ε2_from_800_to_2500_nm": 31}, "ground_state": {"method": "r²SCAN", "program": "dft", "energy_above_hull_meV_per_atom": 26, "magnetic_order": "none"}, "notes_on_the_results": {"notes": ["The free electrons' plasma energy is 3.53 eV (3.3 along a, 4.6 along b and 2.4 along c). The plasmon is given for light polarised along b, where the crystal conducts best. With the transitions between bands, the lowest plasmon lies at 10.49 eV, where that polarisation's ε₁ rises through zero and ε₂, with the free electrons' part, is 0.64.", "Up to 8 eV, the mean ε₂ of the transitions between bands has a local peak of 3.5 at 5.7 eV. For light polarised along b, the ε₂ of the transitions between bands is already over 1 at 0.3 eV, the lowest energy that is looked at, so no onset is given. A clear window, in which it stays under 1 just above the plasmon, is looked for only where the plasmon lies under 5 eV.", "At 633 nm, by axis, ε is −2.7 + 13i along a, −12 + 8.6i along b and −3.3 + 14i along c. Depending on the polarisation, it reflects 51% along a, 74% along b and 53% along c, a contrast of 24 points by the unrounded values.", "Between 0.5 and 5 eV, a small sphere of it in water absorbs with its most prominent peak at 4.02 eV, where its cross-section for each volume is 110 μm² per μm³ and ε is −3.1 + 2.5i for the polarisation that absorbs most. The sphere's plasmon needs ε₁ near −3.5 and a small ε₂.", "From 4.59 eV to 5.52 eV, ε₁ is negative for one polarisation and positive for another, and that is the widest of several such stretches. But to count as hyperbolic it has to be larger in size than ε₂ in both, and no such range is 0.05 eV wide. Within that stretch it comes nearest at 4.76 eV, where ε is 0.63 + 3.2i along a, −0.71 + 3.2i along b and −0.94 + 3.1i along c."]}, "run_times": {"this_property": ["r²SCAN single point with independent-particle optics (8 atoms, 294 k-points, 147-point k-mesh for the optics, 129 bands, k·p interpolation between the k-points): 99 s on 4 vCPUs (AMD EPYC)."]}}